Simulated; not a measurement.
{"series": "H beside an impurity on one Si site of Si (at Si102) in a stack of SiO₂ on Si(001), by the impurity", "what_changes": "the impurity", "about": "These values are gathered from the members' own records, and the series may have further members that aren't given here. A pair of members is compared in the methods that have both. The methods disagree on it if two put it in opposite orders, each by more than any stated margin, and it's otherwise too close to tell if one is within that margin. Signs are counted likewise. A percentage is null where the mean size is within the margin. Agreement between methods doesn't show that they're right.", "quantities": [{"quantity": "the binding energy against the free atoms or radicals, in eV, with the Fermi level at mid-gap in Si", "methods_and_checks": ["Plane-wave PAW DFT, with waves that fade out about a cutoff of 510 eV and end at 561, the one k-point (¼, ¼, ¼) and 0.01 eV of Gaussian smearing. The meta-GGA r²SCAN and the screened hybrid HSE06 each relaxed all the atoms, at a fixed lattice. The learned potential PET-MAD proposed the forms. Each defect is in its lowest held charge, and a group such as OH is whole unless a note says otherwise. A layer's band edges are calculated apart, in the same functional on a k-mesh, and lined up by the potential at its inner atoms. They are the bulk material's, and lack a thin layer's confinement, though a monolayer's are those of the lone sheet. A crystal's have r²SCAN's shift from spin–orbit coupling, which nothing else has, and a glass's lie in the tails of its bands. Against 10 measured activation energies of H₂'s reaction with dangling bonds and of the H's loss, with zero-point terms, HSE06 was 0.35 eV off on average (16% of their size). That missed our marks, but beat predicting no change between like cases. The others' mean misses were: HISS 0.36 eV (17%), r²SCAN 0.39 eV (18%). At the Si and Ge of a channel, its barriers counted from H₂ in the gas were on average 0.33 eV too low (21%), and its energies to free an H atom 0.48 eV too high (18%). Some of the measured barriers count from H₂ dissolved in the oxide, which could move that first error by 0.1 eV (6%) either way. Those are all in Si, SiGe, SiC or SiO₂, and no other material's, passivant's or step's energy was checked. r²SCAN's anharmonic X–H stretches were on average 2.6% from 12 measured ones, some of them on free surfaces. That failed our check, as it did no better between like cases than predicting no change. Against 10 measured levels of dangling bonds at Si and SiC under SiO₂, HSE06 was 0.58 eV off on average (28% of the gap). That failed our check, as it did no better between like cases than predicting no change. On Si its +1/0 levels were on average 0.31 eV too low (28%), and its 0/−1 levels 0.13 eV too high (12%). On SiC those of a C adatom over a second-layer C, which may not be the measured centre, were 2.01 eV too high (62%). Against 46 measured levels of main-group defects in bulk crystals, placed in the middle of such stacks' channels, HSE06 gave a value for 43, and was 0.13 eV off on average (7% of the gap). That missed our marks, but beat predicting no change between like cases. Against 24 measured levels of transition metals placed likewise, HSE06 was 0.18 eV off on average (13% of the gap). That passed our check. Against 9 measured levels in insulators, which are less surely assigned, HSE06 gave a value for 7, and was 0.54 eV off on average (8% of the insulator's calculated gap), mostly too low. That missed our marks, but beat predicting no change between like cases. Against 36 measured valence offsets at insulators, HSE06 was 0.73 eV off on average (36% of their size), mostly too low. That missed our marks, but beat predicting no change between like cases. HSE06's isotropic hyperfine couplings were a median of 22% from 9 measured ones. That missed our marks, but beat predicting no change between like cases. For SiO₂ on Si(001), the HSE06 barrier for holes from Si into amorphous SiO₂, as a mean over its interfaces, is 0.74 eV (17%) under the median of 4 laboratories' measurements. For SiO₂ on Si(001), the HSE06 barrier for electrons from the valence edge of Si into amorphous SiO₂, as a mean over its interfaces, is 0.49 eV (12%) under the median of 2 laboratories' measurements."], "members": [{"member": "Al", "note": "At mid-gap HSE06 has the charge −1 when bare, and 0 with the passivant. In HSE06's charge −2 the passivant isn't bonded to Al259, as it is in the rest. A level between the two sorts moves the passivant, which may have a barrier. Bare: In HSE06's charge 0 the unpaired carrier is diffuse, with 44% of its spin near the defect and at most 8% on any atom, and the level 0/−1 lies near or past a band edge. So that may be a shallow state which this small cell confines, and whose depth it can't give.", "HSE06": 2.07, "HISS": 2.19, "r²SCAN": 2.08}, {"member": "Au", "note": "At mid-gap HSE06 has the charge −1 when bare, and 0 with the passivant.", "HSE06": 2.4, "HISS": 2.53, "r²SCAN": 2.41}, {"member": "B", "note": "At mid-gap HSE06 has the charge −1 when bare, and 0 with the passivant. In HSE06's charge −1 and −2 the passivant isn't bonded to B259, as it is in the rest. A level between the two sorts moves the passivant, which may have a barrier. With the passivant: In charge −1 the atoms ended in different forms in HSE06 and r²SCAN, so part of their difference is one of structure.", "HSE06": 1.82, "HISS": 1.96, "r²SCAN": 1.88}, {"member": "C", "HSE06": 1.92, "HISS": 2.02, "r²SCAN": 2.06}, {"member": "Cu", "note": "At mid-gap HSE06 has the charge −1 when bare, and 0 with the passivant.", "HSE06": 2.61, "HISS": 2.78, "r²SCAN": 2.59}, {"member": "In", "note": "At mid-gap HSE06 has the charge −1 when bare, and 0 with the passivant. Bare: In HSE06's charge 0 the unpaired carrier is diffuse, with 55% of its spin near the defect and at most 12% on any atom, and the level 0/−1 lies near or past a band edge. So that may be a shallow state which this small cell confines, and whose depth it can't give.", "HSE06": 2.08, "HISS": 2.17, "r²SCAN": 2.1}, {"member": "N", "note": "At mid-gap HSE06 has the charge −1 when bare, and 0 with the passivant. Bare: In HSE06 these atoms have left their sites in the clean stack, by up to 2.4 Å: in charge +1, 0 and −1, N259 and Si111. The energies and levels of such a charge include that rearrangement.", "HSE06": 3.15, "HISS": 3.3, "r²SCAN": 3.08}, {"member": "P", "note": "At mid-gap HSE06 has the charge +1 when bare, and 0 with the passivant.", "HSE06": 1.36, "HISS": 1.29, "r²SCAN": 1.54}, {"member": "Pt", "note": "At mid-gap HSE06 has the charge 0 when bare, and −1 with the passivant.", "HSE06": 2.27, "HISS": 2.31, "r²SCAN": 2.3}, {"member": "S", "note": "At mid-gap HSE06 has the charge +1 when bare, and +1 with the passivant.", "HSE06": 2.9, "HISS": 2.95, "r²SCAN": 2.9}, {"member": "Se", "note": "At mid-gap HSE06 has the charge +1 when bare, and +1 with the passivant.", "HSE06": 2.67, "HISS": 2.73, "r²SCAN": 2.67}, {"member": "Ti", "note": "In HSE06's charge +1 and 0 the passivant isn't bonded to Ti259, as it is in the rest. A level between the two sorts moves the passivant, which may have a barrier. Bare: In HSE06's charge +1 every held start rebonded, so that the defect left the site at which it was made, or spread into the glass. A level to a charge that stayed includes that rearrangement, which needn't be undone when the carrier returns. Bare: In HSE06 these atoms have left their sites in the clean stack, by up to 2.5 Å: in charge 0, Ti259 and Si114. The energies and levels of such a charge include that rearrangement. Bare: In charge 0 the atoms ended in different forms in HSE06 and r²SCAN, so part of their difference is one of structure. With the passivant: In HSE06 these atoms have left their sites in the clean stack, by up to 2.0 Å: in charge +1 and 0, Ti259. The energies and levels of such a charge include that rearrangement.", "HSE06": 2.31, "HISS": 2.54, "r²SCAN": 2.31}], "agreement": {"margin": 0.05, "all methods": {"on_each_member's_sign": {"agree": 12, "disagree": 0}, "on_each_pair's_order": {"agree": 60, "disagree": 0, "too_close_to_tell": 6}}, "HISS against HSE06": {"on_each_member's_sign": {"agree": 12, "disagree": 0}, "on_each_pair's_order": {"agree": 62, "disagree": 0, "too_close_to_tell": 4}, "mean_difference": 0.101, "mean_absolute_difference_as_percent_of_the_mean_size": 4.9, "mean_absolute_difference_in_changes_between_members_as_percent_of_their_mean_size": 14.9}, "r²SCAN against HSE06": {"on_each_member's_sign": {"agree": 12, "disagree": 0}, "on_each_pair's_order": {"agree": 62, "disagree": 0, "too_close_to_tell": 4}, "mean_difference": 0.03, "mean_absolute_difference_as_percent_of_the_mean_size": 2.0, "mean_absolute_difference_in_changes_between_members_as_percent_of_their_mean_size": 12.6}}}, {"quantity": "the energy that passivation takes up, in eV, with atoms exchanged with their elements and the Fermi level at mid-gap in Si", "methods_and_checks": ["Plane-wave PAW DFT, with waves that fade out about a cutoff of 510 eV and end at 561, the one k-point (¼, ¼, ¼) and 0.01 eV of Gaussian smearing. The meta-GGA r²SCAN and the screened hybrid HSE06 each relaxed all the atoms, at a fixed lattice. The learned potential PET-MAD proposed the forms. Each defect is in its lowest held charge, and a group such as OH is whole unless a note says otherwise. A layer's band edges are calculated apart, in the same functional on a k-mesh, and lined up by the potential at its inner atoms. They are the bulk material's, and lack a thin layer's confinement, though a monolayer's are those of the lone sheet. A crystal's have r²SCAN's shift from spin–orbit coupling, which nothing else has, and a glass's lie in the tails of its bands. Against 10 measured activation energies of H₂'s reaction with dangling bonds and of the H's loss, with zero-point terms, HSE06 was 0.35 eV off on average (16% of their size). That missed our marks, but beat predicting no change between like cases. The others' mean misses were: HISS 0.36 eV (17%), r²SCAN 0.39 eV (18%). At the Si and Ge of a channel, its barriers counted from H₂ in the gas were on average 0.33 eV too low (21%), and its energies to free an H atom 0.48 eV too high (18%). Some of the measured barriers count from H₂ dissolved in the oxide, which could move that first error by 0.1 eV (6%) either way. Those are all in Si, SiGe, SiC or SiO₂, and no other material's, passivant's or step's energy was checked. r²SCAN's anharmonic X–H stretches were on average 2.6% from 12 measured ones, some of them on free surfaces. That failed our check, as it did no better between like cases than predicting no change. Against 10 measured levels of dangling bonds at Si and SiC under SiO₂, HSE06 was 0.58 eV off on average (28% of the gap). That failed our check, as it did no better between like cases than predicting no change. On Si its +1/0 levels were on average 0.31 eV too low (28%), and its 0/−1 levels 0.13 eV too high (12%). On SiC those of a C adatom over a second-layer C, which may not be the measured centre, were 2.01 eV too high (62%). Against 46 measured levels of main-group defects in bulk crystals, placed in the middle of such stacks' channels, HSE06 gave a value for 43, and was 0.13 eV off on average (7% of the gap). That missed our marks, but beat predicting no change between like cases. Against 24 measured levels of transition metals placed likewise, HSE06 was 0.18 eV off on average (13% of the gap). That passed our check. Against 9 measured levels in insulators, which are less surely assigned, HSE06 gave a value for 7, and was 0.54 eV off on average (8% of the insulator's calculated gap), mostly too low. That missed our marks, but beat predicting no change between like cases. Against 36 measured valence offsets at insulators, HSE06 was 0.73 eV off on average (36% of their size), mostly too low. That missed our marks, but beat predicting no change between like cases. HSE06's isotropic hyperfine couplings were a median of 22% from 9 measured ones. That missed our marks, but beat predicting no change between like cases. For SiO₂ on Si(001), the HSE06 barrier for holes from Si into amorphous SiO₂, as a mean over its interfaces, is 0.74 eV (17%) under the median of 4 laboratories' measurements. For SiO₂ on Si(001), the HSE06 barrier for electrons from the valence edge of Si into amorphous SiO₂, as a mean over its interfaces, is 0.49 eV (12%) under the median of 2 laboratories' measurements."], "members": [{"member": "Al", "note": "At mid-gap HSE06 has the charge −1 when bare, and 0 with the passivant. In HSE06's charge −2 the passivant isn't bonded to Al259, as it is in the rest. A level between the two sorts moves the passivant, which may have a barrier. Bare: In HSE06's charge 0 the unpaired carrier is diffuse, with 44% of its spin near the defect and at most 8% on any atom, and the level 0/−1 lies near or past a band edge. So that may be a shallow state which this small cell confines, and whose depth it can't give.", "HSE06": 0.2, "HISS": 0.07, "r²SCAN": 0.25}, {"member": "Au", "note": "At mid-gap HSE06 has the charge −1 when bare, and 0 with the passivant.", "HSE06": -0.13, "HISS": -0.26, "r²SCAN": -0.07}, {"member": "B", "note": "At mid-gap HSE06 has the charge −1 when bare, and 0 with the passivant. In HSE06's charge −1 and −2 the passivant isn't bonded to B259, as it is in the rest. A level between the two sorts moves the passivant, which may have a barrier. With the passivant: In charge −1 the atoms ended in different forms in HSE06 and r²SCAN, so part of their difference is one of structure.", "HSE06": 0.45, "HISS": 0.3, "r²SCAN": 0.45}, {"member": "C", "HSE06": 0.34, "HISS": 0.24, "r²SCAN": 0.27}, {"member": "Cu", "note": "At mid-gap HSE06 has the charge −1 when bare, and 0 with the passivant.", "HSE06": -0.35, "HISS": -0.52, "r²SCAN": -0.25}, {"member": "In", "note": "At mid-gap HSE06 has the charge −1 when bare, and 0 with the passivant. Bare: In HSE06's charge 0 the unpaired carrier is diffuse, with 55% of its spin near the defect and at most 12% on any atom, and the level 0/−1 lies near or past a band edge. So that may be a shallow state which this small cell confines, and whose depth it can't give.", "HSE06": 0.19, "HISS": 0.09, "r²SCAN": 0.23}, {"member": "N", "note": "At mid-gap HSE06 has the charge −1 when bare, and 0 with the passivant. Bare: In HSE06 these atoms have left their sites in the clean stack, by up to 2.4 Å: in charge +1, 0 and −1, N259 and Si111. The energies and levels of such a charge include that rearrangement.", "HISS": -1.04}, {"member": "P", "note": "At mid-gap HSE06 has the charge +1 when bare, and 0 with the passivant.", "HSE06": 0.9, "HISS": 0.97, "r²SCAN": 0.79}, {"member": "Pt", "note": "At mid-gap HSE06 has the charge 0 when bare, and −1 with the passivant.", "HSE06": 0.0, "HISS": -0.05, "r²SCAN": 0.03}, {"member": "S", "note": "At mid-gap HSE06 has the charge +1 when bare, and +1 with the passivant.", "HSE06": -0.63, "HISS": -0.69, "r²SCAN": -0.56}, {"member": "Se", "note": "At mid-gap HSE06 has the charge +1 when bare, and +1 with the passivant.", "HSE06": -0.4, "HISS": -0.46, "r²SCAN": -0.34}, {"member": "Ti", "note": "In HSE06's charge +1 and 0 the passivant isn't bonded to Ti259, as it is in the rest. A level between the two sorts moves the passivant, which may have a barrier. Bare: In HSE06's charge +1 every held start rebonded, so that the defect left the site at which it was made, or spread into the glass. A level to a charge that stayed includes that rearrangement, which needn't be undone when the carrier returns. Bare: In HSE06 these atoms have left their sites in the clean stack, by up to 2.5 Å: in charge 0, Ti259 and Si114. The energies and levels of such a charge include that rearrangement. Bare: In charge 0 the atoms ended in different forms in HSE06 and r²SCAN, so part of their difference is one of structure. With the passivant: In HSE06 these atoms have left their sites in the clean stack, by up to 2.0 Å: in charge +1 and 0, Ti259. The energies and levels of such a charge include that rearrangement.", "HSE06": -0.05, "HISS": -0.28, "r²SCAN": 0.02}]}, {"quantity": "the level +1/0 with the passivant, in eV over the valence edge of Si", "methods_and_checks": ["Plane-wave PAW DFT, with waves that fade out about a cutoff of 510 eV and end at 561, the one k-point (¼, ¼, ¼) and 0.01 eV of Gaussian smearing. The meta-GGA r²SCAN and the screened hybrid HSE06 each relaxed all the atoms, at a fixed lattice. The learned potential PET-MAD proposed the forms. Each defect is in its lowest held charge, and a group such as OH is whole unless a note says otherwise. A layer's band edges are calculated apart, in the same functional on a k-mesh, and lined up by the potential at its inner atoms. They are the bulk material's, and lack a thin layer's confinement, though a monolayer's are those of the lone sheet. A crystal's have r²SCAN's shift from spin–orbit coupling, which nothing else has, and a glass's lie in the tails of its bands. Against 10 measured activation energies of H₂'s reaction with dangling bonds and of the H's loss, with zero-point terms, HSE06 was 0.35 eV off on average (16% of their size). That missed our marks, but beat predicting no change between like cases. The others' mean misses were: HISS 0.36 eV (17%), r²SCAN 0.39 eV (18%). At the Si and Ge of a channel, its barriers counted from H₂ in the gas were on average 0.33 eV too low (21%), and its energies to free an H atom 0.48 eV too high (18%). Some of the measured barriers count from H₂ dissolved in the oxide, which could move that first error by 0.1 eV (6%) either way. Those are all in Si, SiGe, SiC or SiO₂, and no other material's, passivant's or step's energy was checked. r²SCAN's anharmonic X–H stretches were on average 2.6% from 12 measured ones, some of them on free surfaces. That failed our check, as it did no better between like cases than predicting no change. Against 10 measured levels of dangling bonds at Si and SiC under SiO₂, HSE06 was 0.58 eV off on average (28% of the gap). That failed our check, as it did no better between like cases than predicting no change. On Si its +1/0 levels were on average 0.31 eV too low (28%), and its 0/−1 levels 0.13 eV too high (12%). On SiC those of a C adatom over a second-layer C, which may not be the measured centre, were 2.01 eV too high (62%). Against 46 measured levels of main-group defects in bulk crystals, placed in the middle of such stacks' channels, HSE06 gave a value for 43, and was 0.13 eV off on average (7% of the gap). That missed our marks, but beat predicting no change between like cases. Against 24 measured levels of transition metals placed likewise, HSE06 was 0.18 eV off on average (13% of the gap). That passed our check. Against 9 measured levels in insulators, which are less surely assigned, HSE06 gave a value for 7, and was 0.54 eV off on average (8% of the insulator's calculated gap), mostly too low. That missed our marks, but beat predicting no change between like cases. Against 36 measured valence offsets at insulators, HSE06 was 0.73 eV off on average (36% of their size), mostly too low. That missed our marks, but beat predicting no change between like cases. HSE06's isotropic hyperfine couplings were a median of 22% from 9 measured ones. That missed our marks, but beat predicting no change between like cases. For SiO₂ on Si(001), the HSE06 barrier for holes from Si into amorphous SiO₂, as a mean over its interfaces, is 0.74 eV (17%) under the median of 4 laboratories' measurements. For SiO₂ on Si(001), the HSE06 barrier for electrons from the valence edge of Si into amorphous SiO₂, as a mean over its interfaces, is 0.49 eV (12%) under the median of 2 laboratories' measurements."], "members": [{"member": "Au", "HSE06": -0.1, "HISS": 0.01, "TASK": -0.34, "r²SCAN": -0.21}, {"member": "C", "HSE06": -0.06, "HISS": -0.04, "TASK": -0.19, "r²SCAN": -0.25}, {"member": "P", "note": "In HSE06 these two charges are never the lowest together.", "HSE06": 0.19, "HISS": 0.41, "TASK": -0.16, "r²SCAN": 0.0}, {"member": "Pt", "HSE06": 0.22, "HISS": 0.33, "TASK": 0.03, "r²SCAN": 0.05}, {"member": "S", "HSE06": 1.16, "HISS": 1.41, "TASK": 0.94, "r²SCAN": 0.84}, {"member": "Se", "HSE06": 1.19, "HISS": 1.47, "TASK": 1.02, "r²SCAN": 0.87}, {"member": "Ti", "note": "In HSE06's charge +1 and 0 the passivant isn't bonded to Ti259, as it is in the rest. A level between the two sorts moves the passivant, which may have a barrier. Bare: In HSE06's charge +1 every held start rebonded, so that the defect left the site at which it was made, or spread into the glass. A level to a charge that stayed includes that rearrangement, which needn't be undone when the carrier returns. Bare: In HSE06 these atoms have left their sites in the clean stack, by up to 2.5 Å: in charge 0, Ti259 and Si114. The energies and levels of such a charge include that rearrangement. Bare: In charge 0 the atoms ended in different forms in HSE06 and r²SCAN, so part of their difference is one of structure. With the passivant: In HSE06 these atoms have left their sites in the clean stack, by up to 2.0 Å: in charge +1 and 0, Ti259. The energies and levels of such a charge include that rearrangement.", "HSE06": 0.31, "HISS": 0.23, "TASK": 0.29, "r²SCAN": 0.25}], "agreement": {"margin": 0.05, "HISS against HSE06": {"on_each_member's_sign": {"agree": 5, "disagree": 0, "too_close_to_tell": 2}, "on_each_pair's_order": {"agree": 16, "disagree": 2, "too_close_to_tell": 3}, "mean_difference": 0.13, "mean_absolute_difference_as_percent_of_the_mean_size": 33.1, "mean_absolute_difference_in_changes_between_members_as_percent_of_their_mean_size": 25.7}, "TASK against HSE06": {"on_each_member's_sign": {"agree": 5, "disagree": 1, "too_close_to_tell": 1}, "on_each_pair's_order": {"agree": 17, "disagree": 0, "too_close_to_tell": 4}, "mean_difference": -0.189, "mean_absolute_difference_as_percent_of_the_mean_size": 40.9, "mean_absolute_difference_in_changes_between_members_as_percent_of_their_mean_size": 19.6}, "r²SCAN against HSE06": {"on_each_member's_sign": {"agree": 5, "disagree": 0, "too_close_to_tell": 2}, "on_each_pair's_order": {"agree": 18, "disagree": 0, "too_close_to_tell": 3}, "mean_difference": -0.194, "mean_absolute_difference_as_percent_of_the_mean_size": 42.1, "mean_absolute_difference_in_changes_between_members_as_percent_of_their_mean_size": 19.0}}}, {"quantity": "the level 0/−1 with the passivant, in eV over the valence edge of Si", "methods_and_checks": ["Plane-wave PAW DFT, with waves that fade out about a cutoff of 510 eV and end at 561, the one k-point (¼, ¼, ¼) and 0.01 eV of Gaussian smearing. The meta-GGA r²SCAN and the screened hybrid HSE06 each relaxed all the atoms, at a fixed lattice. The learned potential PET-MAD proposed the forms. Each defect is in its lowest held charge, and a group such as OH is whole unless a note says otherwise. A layer's band edges are calculated apart, in the same functional on a k-mesh, and lined up by the potential at its inner atoms. They are the bulk material's, and lack a thin layer's confinement, though a monolayer's are those of the lone sheet. A crystal's have r²SCAN's shift from spin–orbit coupling, which nothing else has, and a glass's lie in the tails of its bands. Against 10 measured activation energies of H₂'s reaction with dangling bonds and of the H's loss, with zero-point terms, HSE06 was 0.35 eV off on average (16% of their size). That missed our marks, but beat predicting no change between like cases. The others' mean misses were: HISS 0.36 eV (17%), r²SCAN 0.39 eV (18%). At the Si and Ge of a channel, its barriers counted from H₂ in the gas were on average 0.33 eV too low (21%), and its energies to free an H atom 0.48 eV too high (18%). Some of the measured barriers count from H₂ dissolved in the oxide, which could move that first error by 0.1 eV (6%) either way. Those are all in Si, SiGe, SiC or SiO₂, and no other material's, passivant's or step's energy was checked. r²SCAN's anharmonic X–H stretches were on average 2.6% from 12 measured ones, some of them on free surfaces. That failed our check, as it did no better between like cases than predicting no change. Against 10 measured levels of dangling bonds at Si and SiC under SiO₂, HSE06 was 0.58 eV off on average (28% of the gap). That failed our check, as it did no better between like cases than predicting no change. On Si its +1/0 levels were on average 0.31 eV too low (28%), and its 0/−1 levels 0.13 eV too high (12%). On SiC those of a C adatom over a second-layer C, which may not be the measured centre, were 2.01 eV too high (62%). Against 46 measured levels of main-group defects in bulk crystals, placed in the middle of such stacks' channels, HSE06 gave a value for 43, and was 0.13 eV off on average (7% of the gap). That missed our marks, but beat predicting no change between like cases. Against 24 measured levels of transition metals placed likewise, HSE06 was 0.18 eV off on average (13% of the gap). That passed our check. Against 9 measured levels in insulators, which are less surely assigned, HSE06 gave a value for 7, and was 0.54 eV off on average (8% of the insulator's calculated gap), mostly too low. That missed our marks, but beat predicting no change between like cases. Against 36 measured valence offsets at insulators, HSE06 was 0.73 eV off on average (36% of their size), mostly too low. That missed our marks, but beat predicting no change between like cases. HSE06's isotropic hyperfine couplings were a median of 22% from 9 measured ones. That missed our marks, but beat predicting no change between like cases. For SiO₂ on Si(001), the HSE06 barrier for holes from Si into amorphous SiO₂, as a mean over its interfaces, is 0.74 eV (17%) under the median of 4 laboratories' measurements. For SiO₂ on Si(001), the HSE06 barrier for electrons from the valence edge of Si into amorphous SiO₂, as a mean over its interfaces, is 0.49 eV (12%) under the median of 2 laboratories' measurements."], "members": [{"member": "Au", "HSE06": 0.84, "HISS": 0.99, "TASK": 0.72, "r²SCAN": 0.64}, {"member": "B", "note": "In HSE06's charge −1 and −2 the passivant isn't bonded to B259, as it is in the rest. A level between the two sorts moves the passivant, which may have a barrier. With the passivant: In charge −1 the atoms ended in different forms in HSE06 and r²SCAN, so part of their difference is one of structure.", "HSE06": 1.32, "HISS": 1.58, "TASK": 1.19, "r²SCAN": 1.02}, {"member": "C", "HSE06": 1.02, "HISS": 1.32, "r²SCAN": 0.79}, {"member": "Cu", "HSE06": 0.65, "HISS": 0.78, "TASK": 0.52, "r²SCAN": 0.47}, {"member": "Pt", "HSE06": 0.55, "HISS": 0.72, "TASK": 0.44, "r²SCAN": 0.4}, {"member": "S", "HSE06": 1.21, "HISS": 1.51, "TASK": 1.18, "r²SCAN": 1.03}, {"member": "Se", "HSE06": 1.34, "HISS": 1.69, "TASK": 1.08, "r²SCAN": 1.07}, {"member": "Ti", "note": "In HSE06's charge +1 and 0 the passivant isn't bonded to Ti259, as it is in the rest. A level between the two sorts moves the passivant, which may have a barrier. Bare: In HSE06's charge +1 every held start rebonded, so that the defect left the site at which it was made, or spread into the glass. A level to a charge that stayed includes that rearrangement, which needn't be undone when the carrier returns. Bare: In HSE06 these atoms have left their sites in the clean stack, by up to 2.5 Å: in charge 0, Ti259 and Si114. The energies and levels of such a charge include that rearrangement. Bare: In charge 0 the atoms ended in different forms in HSE06 and r²SCAN, so part of their difference is one of structure. With the passivant: In HSE06 these atoms have left their sites in the clean stack, by up to 2.0 Å: in charge +1 and 0, Ti259. The energies and levels of such a charge include that rearrangement.", "HSE06": 0.93, "HISS": 1.24, "TASK": 0.56, "r²SCAN": 0.61}]}, {"quantity": "the level −1/−2 with the passivant, in eV over the valence edge of Si", "methods_and_checks": ["Plane-wave PAW DFT, with waves that fade out about a cutoff of 510 eV and end at 561, the one k-point (¼, ¼, ¼) and 0.01 eV of Gaussian smearing. The meta-GGA r²SCAN and the screened hybrid HSE06 each relaxed all the atoms, at a fixed lattice. The learned potential PET-MAD proposed the forms. Each defect is in its lowest held charge, and a group such as OH is whole unless a note says otherwise. A layer's band edges are calculated apart, in the same functional on a k-mesh, and lined up by the potential at its inner atoms. They are the bulk material's, and lack a thin layer's confinement, though a monolayer's are those of the lone sheet. A crystal's have r²SCAN's shift from spin–orbit coupling, which nothing else has, and a glass's lie in the tails of its bands. Against 10 measured activation energies of H₂'s reaction with dangling bonds and of the H's loss, with zero-point terms, HSE06 was 0.35 eV off on average (16% of their size). That missed our marks, but beat predicting no change between like cases. The others' mean misses were: HISS 0.36 eV (17%), r²SCAN 0.39 eV (18%). At the Si and Ge of a channel, its barriers counted from H₂ in the gas were on average 0.33 eV too low (21%), and its energies to free an H atom 0.48 eV too high (18%). Some of the measured barriers count from H₂ dissolved in the oxide, which could move that first error by 0.1 eV (6%) either way. Those are all in Si, SiGe, SiC or SiO₂, and no other material's, passivant's or step's energy was checked. r²SCAN's anharmonic X–H stretches were on average 2.6% from 12 measured ones, some of them on free surfaces. That failed our check, as it did no better between like cases than predicting no change. Against 10 measured levels of dangling bonds at Si and SiC under SiO₂, HSE06 was 0.58 eV off on average (28% of the gap). That failed our check, as it did no better between like cases than predicting no change. On Si its +1/0 levels were on average 0.31 eV too low (28%), and its 0/−1 levels 0.13 eV too high (12%). On SiC those of a C adatom over a second-layer C, which may not be the measured centre, were 2.01 eV too high (62%). Against 46 measured levels of main-group defects in bulk crystals, placed in the middle of such stacks' channels, HSE06 gave a value for 43, and was 0.13 eV off on average (7% of the gap). That missed our marks, but beat predicting no change between like cases. Against 24 measured levels of transition metals placed likewise, HSE06 was 0.18 eV off on average (13% of the gap). That passed our check. Against 9 measured levels in insulators, which are less surely assigned, HSE06 gave a value for 7, and was 0.54 eV off on average (8% of the insulator's calculated gap), mostly too low. That missed our marks, but beat predicting no change between like cases. Against 36 measured valence offsets at insulators, HSE06 was 0.73 eV off on average (36% of their size), mostly too low. That missed our marks, but beat predicting no change between like cases. HSE06's isotropic hyperfine couplings were a median of 22% from 9 measured ones. That missed our marks, but beat predicting no change between like cases. For SiO₂ on Si(001), the HSE06 barrier for holes from Si into amorphous SiO₂, as a mean over its interfaces, is 0.74 eV (17%) under the median of 4 laboratories' measurements. For SiO₂ on Si(001), the HSE06 barrier for electrons from the valence edge of Si into amorphous SiO₂, as a mean over its interfaces, is 0.49 eV (12%) under the median of 2 laboratories' measurements."], "members": [{"member": "Au", "HSE06": 1.29, "HISS": 1.55, "TASK": 1.24, "r²SCAN": 1.08}, {"member": "B", "note": "In HSE06's charge −1 and −2 the passivant isn't bonded to B259, as it is in the rest. A level between the two sorts moves the passivant, which may have a barrier. With the passivant: In charge −1 the atoms ended in different forms in HSE06 and r²SCAN, so part of their difference is one of structure.", "HSE06": 1.42, "HISS": 1.82, "TASK": 1.33, "r²SCAN": 1.23}, {"member": "Cu", "HSE06": 1.15, "HISS": 1.4, "TASK": 1.02, "r²SCAN": 0.91}, {"member": "Pt", "HSE06": 1.41, "HISS": 1.66, "TASK": 1.31, "r²SCAN": 1.16}], "agreement": {"margin": 0.05, "HISS against HSE06": {"on_each_member's_sign": {"agree": 4, "disagree": 0}, "on_each_pair's_order": {"agree": 5, "disagree": 0, "too_close_to_tell": 1}, "mean_difference": 0.29, "mean_absolute_difference_as_percent_of_the_mean_size": 22.0, "mean_absolute_difference_in_changes_between_members_as_percent_of_their_mean_size": 49.5}, "TASK against HSE06": {"on_each_member's_sign": {"agree": 4, "disagree": 0}, "on_each_pair's_order": {"agree": 5, "disagree": 0, "too_close_to_tell": 1}, "mean_difference": -0.0925, "mean_absolute_difference_as_percent_of_the_mean_size": 7.0, "mean_absolute_difference_in_changes_between_members_as_percent_of_their_mean_size": 26.9}, "r²SCAN against HSE06": {"on_each_member's_sign": {"agree": 4, "disagree": 0}, "on_each_pair's_order": {"agree": 5, "disagree": 0, "too_close_to_tell": 1}, "mean_difference": -0.222, "mean_absolute_difference_as_percent_of_the_mean_size": 16.9, "mean_absolute_difference_in_changes_between_members_as_percent_of_their_mean_size": 22.6}}}]}